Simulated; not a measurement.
{"formula": "As2S3", "space_group": "P2_1/c", "property": "point defect", "of": {"defect": "S vacancy", "site": ["S", "4e", 0.3865, 0.6222, 0.9007]}, "method": {"name": "r²SCAN+rVV10 supercell at one k-point, searched from several starting structures in PBEsol, corrected for its size, and set against HSE06's band edges", "program": "VASP 6.6.1, with our DFT code for the band edges and the permittivity, and pydefect 0.10.1 for the correction", "known_error": "Seven anion vacancies' levels were 0.6 eV from measured ones on average; formation energies were 0.5 eV off for Schottky and Frenkel pairs, nearly all in halides, and a like calculation of neutral oxygen vacancies was 0.8 eV off."}, "notes": ["Charges from +2 to −2 were calculated, in a supercell of 60 atoms whose images lie 9.6 Å apart. There, at one mean-value k-point, away from Γ, VASP relaxed 15 defect structures with PBEsol, and then, with r²SCAN+rVV10, the best at each charge that the defect held. A relaxation stops, often at its first step in the second functional, once it is predicted to gain under 4 meV more in the first or 8 meV in the second, and that gain is counted. One that runs out of steps may have up to 50 meV left. The size correction (after Kumagai and Oba) uses a static permittivity of 5.7 to 12.7 by axis. Of three sites it is on the one that is lowest at a charge of +2, by 0.01 and 0.03 eV in PBEsol. Its other charges were started only there, and on another site its levels may differ.", "The remaining notes are on the crystal's structure and ground state.", "The gap in r²SCAN+rVV10 is typically 20 to 30% too narrow, by our tests."], "caution": "Some of these results are doubtful; see the notes after them.", "values": {"host_band_gap_eV": 2.72, "stable_charges": [2, 0, -2], "further_charges_may_be_stable": true, "transition_levels": [{"charges": "+2/0", "above_valence_band_eV": 0.45, "below_conduction_band_eV": 2.27}, {"charges": "0/-2", "above_valence_band_eV": 2.23, "below_conduction_band_eV": 0.5}], "formation_energy_with_fermi_level_at_valence_band_top_eV": {"+2": -0.19, "+1": 0.59, "0": 0.72, "-1": 3.04, "-2": 5.17}, "formation_energy_with_fermi_level_in_mid_gap_eV": 0.72, "growth_for_these_energies": {"favours_the_defect": "most", "chemical_potentials_from_elements_at_0_K_eV": {"S": -0.21}, "in_equilibrium_with": ["solid As₄S₄ from the Materials Project"]}, "opposite_growth": {"chemical_potentials_from_elements_at_0_K_eV": {"S": 0.0}, "in_equilibrium_with": ["elemental S"], "adds_to_formation_energy_eV": 0.21}, "capture_of_a_carrier": {"charge_before": 2, "captures": "electron", "zero_phonon_line_eV": 1.94, "relaxation_energy_eV": 0.76, "mean_phonon_energy_meV": 12, "huang_rhys_factor": 61.7, "classical_barrier_to_nonradiative_capture_eV": 0.46, "emission_peak_if_radiative_eV": 1.18, "emission_width_at_300_K_eV": 0.47}}, "structure": {"cell": {"a": 4.28, "b": 9.634, "c": 12.196, "beta": 110.07}, "sites": [["As", "4e", 0.0992, 0.3075, 0.2342], ["As", "4e", 0.3762, 0.179, 0.0129], ["S", "4e", 0.0569, 0.7061, 0.1224], ["S", "4e", 0.1672, 0.1028, 0.1517], ["S", "4e", 0.3865, 0.6222, 0.9007]], "relaxed_in": "r²SCAN+rVV10", "starting_structure": "a measured one from the Crystallography Open Database"}, "ground_state": {"method": "r²SCAN+rVV10", "program": "our DFT code", "energy_above_hull_meV_per_atom": 0, "magnetic_order": "none"}, "notes_on_the_results": {"notes": ["Aligned by the mean electrostatic potential, HSE06's valence-band top lies 0.35 eV below r²SCAN+rVV10's, and its conduction-band bottom 0.29 eV above r²SCAN+rVV10's, whose gap is 2.09 eV with the supercell's settings. Unless it is said below, a deep level stays put while those edges move, so its depth changes by that edge's shift.", "The level (+2/0) takes more than one electron at once (negative U), and there the charge +1 lies 0.33 eV higher. The level (0/−2) takes more than one electron at once, but there the charge −1 lies 0.09 eV higher, so near that a negative U isn't shown.", "At a charge of +2, one As atom nearby moves 1.0 Å away from the site, and then has 3 S at 2.24 to 2.60 Å, while one other As atom moves 0.8 Å away from the site. At a charge of 0, its 2 nearest As (at first 2.26 Å away) move by up to 0.6 Å inwards. At a charge of −2, its 2 nearest As (at first 2.26 Å away) move by 0.3 to 0.7 Å inwards.", "At a charge of +2 the defect can capture an electron from the conduction-band bottom, which frees 1.94 eV. The atoms then move, by 10.6 amu^½ Å in mass-weighted distance, and give 0.76 eV to phonons, so the emission peaks at 1.18 eV. Of that relaxation, 0.03 eV is the correction for the cell's size, mostly for the ions' polarisation beyond it. The motion and its forces are only those within the cell. By the forces that set off that motion, the phonons' mean energy is 12 meV, and so the Huang–Rhys factor is 62. That makes the band 0.23 eV wide at half its height in the cold, and 0.47 eV at 300 K. The two states' parabolas cross 0.46 eV up, which is the classical barrier to capture without light. Any error in HSE06's gap passes into these energies. This capture is at the level (+2/+1), 0.78 eV above the valence-band top and 1.94 eV below the conduction-band bottom. That isn't among the levels above, since the state at a charge of +1 misses being stable by 0.33 eV where it comes nearest. In that state, with one unpaired electron and 67% of the atoms' spin on one As, its 2 nearest As (at first 2.26 Å away) move by up to 0.8 Å outwards. Stiff modes rule the phonons' mean energy, so the Huang–Rhys factor is a lower bound. In our tests in GaN, this method's emission peaks were 0.15 to 0.9 eV too low.", "With the Fermi level at the conduction-band bottom, As on S's site and a distant vacancy of As together cost 0.9 eV less, so there this vacancy may turn into such a pair.", "With the Fermi level less than 0.09 eV above the valence-band top, or less than 0.14 eV below the conduction-band bottom, its energy is below zero, so it would form until it had pushed the Fermi level back.", "Only the nearest neighbours are listed, so longer bonds may be left out. HSE06 often makes so wide a gap too narrow, by a few tenths of an eV or, in the widest, by over 2 eV, so levels may lie further from one edge or both than is given, and one just inside the true gap may be missed. The edges' error also passes into the formation energies of charged states, and of those with a shallow or localised carrier."]}, "run_times": {"this_property": ["Our DFT code, r²SCAN single point (20 atoms, 20 k-points): 9 s on 4 vCPUs (AMD EPYC).", "Our DFT code, r²SCAN single point (20 atoms, 84 k-points): 10 s on 16 vCPUs (AMD EPYC).", "Our DFT code, r²SCAN single point with band energies, 4 runs (20 atoms): from 6 s (20 k-points, bands at 37 k-points) to 14 s (20 k-points, bands at 72 k-points) on 16 vCPUs (AMD EPYC), summing to 38 s.", "Our DFT code, HSE06 single point with band energies (20 atoms, 24 k-points, bands at 1 k-point): 3.0 min on 16 vCPUs (AMD EPYC).", "Our DFT code, r²SCAN DFPT Γ-point phonons, permittivity and Born charges with their ground state (20 atoms, 45 k-points, 45-point k-mesh for the density and further k-points of its own for the field's response): 2.1 min on 16 vCPUs (AMD EPYC).", "pydefect, finite-size charge corrections, 18 runs: 2 to 3 s each on 4 vCPUs (AMD EPYC), summing to 53 s.", "Its runs, timed or not, include those on the perfect crystal, and any on an element, but not those behind its hull of competing phases."]}}